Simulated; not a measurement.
{"formula": "KNdSiS4", "space_group": "P2_1", "property": "Bader charges", "method": {"name": "r²SCAN+rVV10, with Bader's analysis of the density", "program": "our DFT code", "known_error": "In our tests on ten compounds of lanthanides with 4f in the core, our DFT code's charge on the lanthanide was 0.03 to 0.08 e higher than VASP's, and no other element's differed by more."}, "notes": ["A Bader charge is not an oxidation state: in a salt it's usually smaller, and in an alloy it also counts how the atoms share the space.", "Our own script averages the atoms' charges, and gives any maximum of the density on a bond between two like atoms of a non-metal or metalloid to those atoms.", "The remaining notes are on the crystal's structure and ground state.", "Nd is calculated as trivalent, with its 4f electrons held in the core, so their moment and levels are left out. Its PAW file is pslibrary's, regenerated with an added f projector that was set by agreement with VASP.", "The gap in r²SCAN+rVV10 is usually too narrow, but the 4f levels that are left out, above all Pr's and Tb's, can really lie inside a wide gap, and make the real one narrower still."], "values": {"mean_charges_e": {"K": 0.85, "Nd": 1.99, "Si": 2.71, "S": -1.39}, "mean_basin_volumes_Å3": {"K": 21.5, "Nd": 18.9, "Si": 5.4, "S": 32.3}}, "structure": {"cell": {"a": 6.491, "b": 6.612, "c": 8.554, "beta": 107.76}, "sites": [["K", "2a", 0.2244, 0, 0.433], ["Nd", "2a", 0.2708, 0.0147, 0.9488], ["Si", "2a", 0.2849, 0.487, 0.1857], ["S", "2a", 0.0904, 0.4865, 0.3411], ["S", "2a", 0.0971, 0.4497, 0.9353], ["S", "2a", 0.4817, 0.7502, 0.2187], ["S", "2a", 0.4829, 0.75, 0.7674]], "relaxed_in": "r²SCAN+rVV10", "starting_structure": "a calculated one from the Open Quantum Materials Database"}, "ground_state": {"method": "r²SCAN+rVV10", "program": "our DFT code", "energy_above_hull_meV_per_atom": 0, "magnetic_order_without_4f_moments": "none"}, "run_times": {"this_property": ["Our DFT code, r²SCAN+rVV10 single point with Bader charges (14 atoms, 120 k-points): 18 s on 16 vCPUs (AMD EPYC)."]}}